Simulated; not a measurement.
{"material": "amorphous Sb₂₃Se₅₁S₂₆", "nominal_atomic_percent": {"S": 26.0, "Sb": 23.0, "Se": 51.0}, "how_its_cells_were_made": "A learned potential (a NEP) cooled 6 melts of about 100 atoms (starting temperature 1200 K) at 0.7 K/ps, under 0.3 GPa, and another, PET-MAD, annealed them. VASP, in r²SCAN+rVV10 without spin, then relaxed each glass's atoms and volume at 0 K. The melts were cooled under a load, which was chosen to bring six trial glasses near their measured densities. So fast a quench leaves more disorder than a real glass has, and the composition may really crystallise or unmix.", "cell": "Number 6 of 6. One cell's values scatter about the glass's.", "atoms_in_the_cell": {"S": 27, "Sb": 24, "Se": 53}, "structure": {"method": "A learned potential's quench, last relaxed in r²SCAN+rVV10 by our DFT code.", "cubic_cell_side_angstrom": 14.479, "positions_angstrom": {"S": [[12.37, 5.13, 0.87], [0.15, 3.25, 10.44], [7.48, 11.33, 4.5], [10.64, 11.36, 13.0], [11.31, 3.97, 12.01], [11.32, 10.39, 0.2], [0.44, 10.59, 1.53], [8.04, 0.52, 0.76], [11.54, 1.79, 9.23], [1.08, 7.69, 3.74], [11.2, 8.16, 3.45], [3.5, 12.93, 12.51], [10.76, 9.72, 7.15], [0.97, 4.9, 7.63], [11.1, 12.94, 8.65], [3.72, 8.36, 1.57], [8.69, 0.01, 4.21], [7.02, 12.15, 13.29], [11.45, 3.34, 4.29], [4.35, 6.75, 2.48], [2.72, 2.16, 2.99], [6.08, 14.35, 10.48], [4.56, 10.91, 6.46], [0.28, 7.54, 1.91], [8.82, 6.5, 10.37], [10.11, 6.26, 6.36], [13.91, 7.99, 5.11]], "Sb": [[10.05, 12.03, 6.63], [3.83, 8.86, 12.19], [6.05, 12.87, 5.93], [13.01, 5.51, 12.86], [10.35, 4.65, 9.8], [9.55, 8.45, 5.4], [9.29, 0.88, 9.81], [3.14, 5.9, 10.37], [13.74, 12.81, 1.04], [14.47, 9.07, 11.78], [3.35, 12.32, 0.48], [4.5, 1.54, 1.43], [13.03, 1.44, 11.14], [13.44, 13.08, 7.85], [10.41, 8.36, 10.68], [3.08, 0.54, 4.87], [4.2, 4.25, 5.16], [5.76, 8.11, 5.21], [5.17, 12.16, 9.72], [5.47, 14.29, 12.78], [8.0, 2.15, 13.26], [12.54, 0.04, 4.26], [8.55, 2.04, 2.59], [7.83, 5.59, 7.1]], "Se": [[9.09, 4.16, 0.08], [2.61, 2.23, 12.73], [7.96, 8.66, 1.93], [2.75, 11.02, 5.15], [7.16, 8.16, 7.41], [3.58, 3.54, 14.44], [1.59, 10.58, 14.12], [12.16, 0.91, 0.78], [5.72, 11.17, 0.47], [8.31, 2.76, 5.94], [0.28, 13.64, 3.28], [1.55, 3.32, 6.18], [5.07, 1.96, 5.99], [12.85, 4.95, 4.94], [11.41, 11.87, 1.84], [9.76, 0.48, 12.34], [10.59, 2.57, 6.2], [8.18, 3.22, 10.27], [0.41, 4.17, 4.15], [13.93, 2.24, 0.13], [9.56, 7.01, 2.55], [13.69, 4.0, 8.54], [11.55, 7.67, 12.91], [0.49, 8.53, 6.93], [12.87, 10.5, 10.28], [4.6, 3.78, 11.02], [6.99, 10.91, 11.5], [6.72, 5.68, 4.71], [12.41, 12.16, 11.93], [0.01, 5.28, 1.43], [5.1, 7.59, 10.31], [14.1, 6.91, 10.29], [1.14, 0.69, 13.83], [12.14, 12.07, 5.08], [2.43, 6.72, 12.8], [2.1, 9.9, 10.51], [0.03, 14.02, 10.02], [8.2, 8.7, 14.11], [3.58, 7.31, 6.39], [4.23, 10.19, 2.63], [6.75, 6.94, 13.39], [4.42, 5.37, 7.53], [2.8, 1.21, 8.95], [13.59, 0.83, 6.5], [6.15, 3.07, 2.7], [8.2, 12.73, 2.96], [7.19, 11.74, 8.17], [4.66, 13.52, 3.54], [7.02, 5.28, 0.51], [0.98, 10.82, 6.69], [3.5, 13.72, 7.9], [4.73, 2.69, 8.86], [12.18, 7.33, 9.0]]}}, "density": {"method": "The volume that VASP's r²SCAN+rVV10 gave after the learned potential's quench.", "known_error": "It was about 4% under the measured density in 32 chalcogenide glasses and films.", "g_per_cm3": 4.36}, "thermal_conductivity": {"method": "Calculated by the harmonic theory of Allen and Feldman, in r²SCAN+rVV10 without spin, by our plane-wave PAW DFT code. That relaxed the cell's atoms again at its volume, to 0.003 eV/Å, and found its force constants by perturbation theory, at 300 eV and Γ. They were interpolated to 4×4×4 wavevectors. The long-ranged forces of the Born charges are left out in this cell, where the filled and empty levels at that k-point, which may be a defect's, lie within 0.5 eV, and the levels there are smeared by 0.05 eV. A mode's diffusivity sums its couplings to the others by the heat flux, and we gave that sum's delta function a Gaussian's standard deviation of 0.35 meV, which is four spacings of the lower half of the modes. The modes have Bose–Einstein statistics, and the structure is frozen at every temperature. Anharmonicity, the long free paths of sound waves, any electrons' heat and a film's interfaces are left out.", "known_error": "It usually reads low, and it failed its check on changes. For about 35 chalcogenide glasses and films at room temperature, it gave a median of about 0.75 of the measured value, and 0.6 to 1.15 for eight in ten. Most bulk selenides read about 0.7, as did Ge₂Sb₂Te₅, the best-measured film, while one laboratory's films and two Te-rich glasses mostly read high. It followed the changes among bulk Ge–Ga–Se glasses, but among like tellurides it did worse than assuming none. Other temperatures are unchecked, and many such glasses soften or crystallise below 600 K.", "at_300_k_w_per_m_k": 0.143, "along_x_y_and_z_at_300_k_w_per_m_k": [0.128, 0.147, 0.153], "by_temperature_w_per_m_k": {"100 K": 0.132, "150 K": 0.138, "200 K": 0.141, "250 K": 0.142, "300 K": 0.143, "400 K": 0.143, "500 K": 0.144, "600 K": 0.144}}, "run_times": ["r²SCAN+rVV10 relaxation, perturbation theory and Allen–Feldman sums in our DFT code (104 atoms): 1,358 s on 16 vCPUs (AMD EPYC)."]}